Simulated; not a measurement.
{"formula": "PbSe", "space_group": "Fm-3m", "property": "a first look at the phonon spectrum and its stability", "method": {"name": "harmonic phonons in a learned potential, starting from the crystal as relaxed in r²SCAN+rVV10", "program": "the learned potential PET-MAD", "settings": {"potential": "PET-MAD"}, "run_in": "PET-MAD", "by_quantity": ["standard entropy: PET-MAD, harmonic, on a structure that the potential relaxed and DFT didn't, at 298 K", "heat capacity: PET-MAD, harmonic, at constant volume, on a structure that the potential relaxed and DFT didn't, at 298 K", "highest phonon at Γ without LO–TO splitting: PET-MAD, harmonic, on a structure that the potential relaxed and DFT didn't"], "in_general": "The potential, and not DFT, relaxes the crystal. Force constants come from moving each atom in a supercell. A potential has no electric fields or spins, so the LO–TO splitting is missing. In PET-MAD, 14 of 217 non-magnetic crystals known at room temperature have imaginary modes, and nine in ten of the stable ones' entropies lie within 8% of measured ones (CRC Handbook; Robie and Hemingway, 1995). The potential gives the forces, and no DFT is run. Our own scripts relax the crystal, and find the force constants and frequencies at the calculated wavevectors. phonopy interpolates, and the scripts sum over its modes."}, "notes": ["Harmonic phonons in the learned potential PET-MAD, which learned r²SCAN, from moving each atom in a supercell at least 21 Å across. The potential itself relaxed the crystal, to 29.58 Å³ per atom, and every value here is for that structure, which DFT didn't relax. The potential has no electric fields, so a polar insulator's LO–TO splitting is missing, and the top of its spectrum may be too low.", "Dispersion: every mode's frequency in cm⁻¹ along three lines from Γ, in the reciprocal axes of the conventional cell, up to the wave that doubles the primitive cell. A point with * is interpolated."], "values": {"has_no_imaginary_phonon_by_a_learned_potential": true, "lowest_optical_phonon_at_Γ_(negative_if_imaginary)_by_a_learned_potential_in_cm⁻¹": 47, "highest_phonon_at_Γ_without_the_LO_shift_by_a_learned_potential_in_cm⁻¹": 47, "lowest_phonon_among_the_waves_that_double_the_cell_(negative_if_imaginary)_by_a_learned_potential_in_cm⁻¹": 31, "most_imaginary_phonon_(negative_or_0_if_there_is_none)_by_a_learned_potential_in_cm⁻¹": 0, "top_of_the_phonon_spectrum_by_a_learned_potential_in_cm⁻¹": 158, "mean_phonon_frequency_by_a_learned_potential_in_cm⁻¹": 73, "ratio_of_the_lowest_phonon_gap's_upper_edge_to_its_lower_(1_if_there_is_no_gap)_by_a_learned_potential": 1, "zero-point_energy_by_a_learned_potential_in_meV_per_atom": 13.6, "vibrational_entropy_at_298_K_by_a_learned_potential_in_J/(K·mol_of_atoms)": 53.9, "harmonic_heat_capacity_at_298_K_by_a_learned_potential_in_J/(K·mol_of_atoms)": 24.6}, "structure": {"cell": {"a": 6.14}, "sites": [["Pb", "4a", 0, 0, 0], ["Se", "4b", 0.5, 0.5, 0.5]], "relaxed_in": "r²SCAN+rVV10", "starting_structure": "a measured one from the Crystallography Open Database"}, "notes_on_the_results": {"notes": ["Stability: no mode is imaginary at the wavevectors that were calculated, and the interpolation finds none between them, though it can miss a weak instability to a uniform strain.", "At Γ the optical modes are at 47 (×3) cm⁻¹. The whole spectrum's top is 158 cm⁻¹.", "On the zone's boundary, where a wave doubles the cell, the lowest mode at each point is 31 cm⁻¹ at X and 46 cm⁻¹ at L. The softest has 100% of its kinetic energy on Pb, and moves the atoms mostly across the wavevector. Pb moves furthest.", "The spectrum has no gap wider than 6 cm⁻¹.", "The mean frequency is 73 cm⁻¹. By element it is 52 for Pb and 95 for Se. At 298 K the root-mean-square displacement along one axis is 0.139 Å for Pb and 0.126 Å for Se.", "The zero-point energy is 13.6 meV per atom, and the vibrational free energy, with it, is −88 meV per atom at 298 K, −287 at 600 K and −611 at 1000 K. At 298 K the entropy is 53.9 and the heat capacity at constant volume 24.6 J/(K·mol of atoms), which is 99% of 3R. These leave out anharmonicity, thermal expansion and any part of the electrons or spins.", "Along (ζ, 0, 0), ζ = 0: 0 (×3), 46 (×3); ζ = 1/4*: 21 (×2), 44, 53 (×2), 134; ζ = 1/2: 27 (×2), 47 (×2), 70, 129; ζ = 3/4*: 31 (×2), 47 (×2), 59, 102; ζ = 1: 31 (×2), 33, 48 (×2), 58.", "Along (ζ, ζ, 0), ζ = 0: as above; ζ = 1/4: 22, 31, 48, 55, 98, 154; ζ = 1/2: 37, 44, 50, 83, 112, 132; ζ = 3/4: 37, 39, 56, 61, 95, 114; ζ = 1: 31 (×2), 33, 48 (×2), 58.", "Along (ζ, ζ, ζ), ζ = 0: as above; ζ = 1/8*: 23 (×2), 34, 70 (×2), 119; ζ = 1/4*: 35 (×2), 58, 100 (×2), 155; ζ = 3/8*: 42 (×2), 87, 112 (×2), 141; ζ = 1/2: 46 (×2), 98, 113 (×2), 136."]}, "run_times": {"this_calculation": ["The learned potential PET-MAD, relaxation, and finite-displacement phonons in a supercell (256 atoms, 12 displacements): 20 s on 4 vCPUs (AMD EPYC).", "phonopy, phonon spectrum and thermal properties from given force constants (2 atoms): 1 s on 4 vCPUs (AMD EPYC).", "phonopy, phonon dispersion from given force constants (2 atoms): 1 s on 4 vCPUs (AMD EPYC).", "Together these used 88 vCPU-seconds."]}}